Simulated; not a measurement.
{"title": "H₂O₂ breaking the Si–Si back bond of (*GeH)(*Si)₂SiH, on Si₀.₅Ge₀.₅(100)-(2×1), with one H on each dimer atom, at site 6", "sort": "cleavage of a back bond", "process": "chemical etching, by neutral molecules or atoms in a vacuum, with no ions, light or solvent", "equation": "(*GeH)(*Si)₂SiH + H₂O₂(g) → (*GeH)(*Si)SiH(OH) + *Si(OH)", "notation": "A star marks an atom that is bound to the rest of the solid, a dot a dangling bond, and (g) one molecule or atom in the gas.", "surface": "Si₀.₅Ge₀.₅(100)-(2×1), with one H on each dimer atom.", "molecules": ["H₂O₂, hydrogen peroxide"], "series": [{"series": "A molecule breaks one of a surface atom's bonds (the proton's relay: none; the surface: Si₀.₅Ge₀.₅(100)-(2×1), with one H on each dimer atom; the site: 6; the bond: to *Si (a back bond); the atom's end groups: H; the atom's bonds to the solid: 3)", "what_changes": "the etchant", "here": "H₂O₂"}, {"series": "A molecule breaks one of a surface atom's bonds (the etchant: H₂O₂; the proton's relay: none; the surface: Si₀.₅Ge₀.₅(100)-(2×1), with one H on each dimer atom; the site: 6; the atom's end groups: H; the atom's bonds to the solid: 3; the kind of bond: one to the solid)", "what_changes": "the bond", "here": "to *Si (a back bond)"}, {"series": "A molecule breaks one of a surface atom's bonds (the etchant: H₂O₂; the proton's relay: none; the atom's end groups: H; the atom's bonds to the solid: 3; the kind of bond: one to the solid)", "what_changes": "the surface and its site, and where an atom has unlike bonds the one that breaks", "here": "Si₀.₅Ge₀.₅(100)-(2×1), with one H on each dimer atom; site 6; (*GeH)(*Si)₂SiH; bond to *Si (a back bond)"}], "method": {"slab": "The slab was cut from the bulk crystal, with 7 atomic layers and an H-capped back. The lowest 2 layers and their H are held. For this record DFT relaxed all but the 32 held atoms of the slab's 80 (Ge₂₈Si₂₈H₂₄), in a periodic cell of 11.07 by 11.07 Å at 90° (1.22 nm²) that is 25 Å high. The cell's sides and the held atoms' places were set beforehand, with our DFT code, another plane-wave PAW code.", "dft": "Plane-wave PAW DFT in VASP 6.6.1, with a cutoff of 500 eV, a 2×2 mesh of k-points shifted from Γ by 0.5 and 0.5 of a step, Gaussian smearing of 0.01 eV and a dipole correction. Each gas is one molecule in a box, at the same cutoff. The PAW datasets are VASP's Ge_GW, H_GW, O_GW_new and Si, whose projectors are applied in real space on slabs. Structures were converged on r²SCAN+rVV10's own forces, to 0.03 eV/Å unless a doubt says otherwise, by our optimiser, in which a learned potential only chooses the next point. Each energy is then a single point from a fresh start, with its total moment held at a whole number. Where a closed shell on a slab had orbitals that polarise easily, or a narrow gap, a start with opposed moments was tried too, and a triplet if that won, if the gap was narrow or, in r²SCAN+rVV10, if one atom had filled and empty levels close together. A molecule with a small gap was tried at other total moments. Other methods began from r²SCAN+rVV10's moments, and on a slab kept an open shell's total. The lowest state is given, and that search can miss a lower one. The values in HSE06-D3(BJ), rev-vdW-DF2 and RPBE are such single points on r²SCAN+rVV10's structures, and not those methods' own minima or saddles. RPBE has no dispersion term, so can put a state that dispersion binds, as it does a large adsorbed molecule, far too high. Short launches in RPBE start each run, seed its spins, and print the charges of r²SCAN+rVV10's orbitals, which they then hold still. Their energies and forces, of which VASP can warn, aren't used. HSE06's exact exchange is on VASP's coarser grid (PRECFOCK = Fast), which by an estimate puts about 1% of such cases off by 0.02 to 0.05 eV, or over 10% of a small value.", "search": "Paths were searched with the potential PET-MAD (PET-MAD-S 1.6, learned from r²SCAN without spin), with D3(BJ) added. From 2 choices of reacting atoms it relaxed 80 poses with the bonds half made, tried to climb from 16 of them to saddles, and drove the bonds from 26 other starts, and found 0 paths. A path, or another reaction altogether, may exist. Beside those counts, a second search from 40 new starts, with another learned potential, offered DFT no further path. Paths that begin after some other reaction were refused. That was so for 8 of the first search's tries, so another reaction may come first. Products with no other broken bond were also sought from every side of the bond. A further try sought open lines along which to lead the etchant to the bond, but none looked promising in PET-MAD, so DFT followed none.", "zero_point_terms": "They are harmonic, from the vibrations of 14 atoms at and around the reacting bonds, with all the others held. DFT's are from central differences of 0.03 Å, which soften the turning of an X–H, so that a free H₂'s or HF's reads up to about 200i cm⁻¹. "}, "known_errors": ["Where 17 saddles from the same search were set against experiments, mostly for small molecules on silicon and metals, r²SCAN+rVV10's energy from the gas was off by 0.38 eV on average (70% of their mean size), and too low in 16. Against seven measured activation energies of eliminations from silanes, halodisilanes and germanes in the gas, r²SCAN+rVV10 with zero-point terms was off by 0.18 eV on average (8%), and missed our mark on the changes between like reactions (0.28 eV off, or about 100% of their mean size). On those molecules ωB97M-V (7%) and CCSD(T) (5%) met our marks. The highest step of one atom's removal didn't predict the measured activation energies of eight whole etches of Si and SiO₂, and missed our mark. Three of those, all by halogens or their atoms, had a stage for which no path to a stable product was found, and the other five were off by 0.8 eV on average (about 80%). These checks, and any counts of repeated searches, are from calculations in our DFT code, another code. The quickest 26 of 28 steps that were searched afresh in both codes had the same sort of outcome, though in one a search found only a part of the path. Their r²SCAN+rVV10 barriers and other energies differed by a mean 0.018 eV (under 2%), and by at most 0.05 eV but for two reaction energies (0.13 and 0.28 eV), whose searches probably found different products. The other 2 weren't compared.", "In a random 44 steps with a whole barrier, a harder search from another seed moved that by a mean 0.04 eV (3%), and lowered no highest saddle by over 0.05 eV, but in two it found only a barrier 0.3 or 0.5 eV (5 or 48%) higher. Of eight with a partial or stray path, it lowered one by 1.05 eV (75% of those barriers' mean). Of 11 with no barrier, it gave a saddle in one. ", "Energies are electronic ones, extrapolated to no smearing, with no zero-point, thermal or entropy terms and no spin–orbit coupling. They hold for this slab and coverage, and the slab's size wasn't varied for this case."], "doubts": ["In this step both of the molecule's halves form new bonds. A step in which one atom is taken and the rest escapes as a radical wasn't searched, and may be easier.", "The alloy is one random arrangement, with each layer half Ge and every dimer Si–Ge, whereas Ge gathers at a real face."], "reacting_bonds": {"mechanism_searched": "The reacting Si atom gains OH, and the Si atom from which it parts gains OH.", "where_the_product's_search_began": "directly", "bonds_to_form": ["Si55–O81", "Si48–O82"], "bonds_to_break": ["O81–O82", "Si55–Si48"]}, "outcome": "No path for this step was found, so the barrier is unknown. The search ended thus: “The search with the potential found no path.” The product is the lowest that a separate search with the potential found, relaxed by DFT.", "values": [{"quantity": "barrier", "definition": "No path was found.", "eV": null}, {"quantity": "reaction energy", "definition": "The energy of the surface after the step less that of the reactants apart. It's negative where the step releases energy.", "eV": {"r²SCAN+rVV10": -4.27, "HSE06-D3(BJ)": -4.08, "rev-vdW-DF2": -3.98, "RPBE": -3.29}, "agreement": "The slab's 3 methods with dispersion agree on the sign, and span 0.29 eV, or 7% of r²SCAN+rVV10's value. RPBE, without dispersion, has the same sign as r²SCAN+rVV10.", "zero_point_term_to_add_eV": {"r²SCAN+rVV10": 0.05}}], "states": {"about": "All of these are r²SCAN+rVV10's, unless a key names another method. An atom's number is its place in the cell, and a bonded neighbour is any atom within about 1.3 times the sum of the covalent radii, which at a saddle can be a mere contact. Energies count from the surface before the step, with any arriving gas far away. Stiff vibrations are the harmonic ones above 1300 cm⁻¹, of the atoms around the reacting bonds alone. A slab's gap and edges are those of the whole thin slab at its k-points, surface states and underside included, so they aren't the material's own. Those points omit Γ, so they can overstate even the slab's gap, and serve only to compare states. Where a molecule has no bound empty level, its LUMO is a state of its box. The dipole is the whole cell's, and is positive where its positive end is on top. Bader's charges are left out where their basins were doubtful, and on a slab with covalent bonds between like atoms, where their signs can mislead. Hirshfeld's are on another scale, and are usually several times smaller. ", "in_order": [{"state": "the surface before the step", "is": "a minimum", "lengths_Å": {"Si55–Si48": 2.36}, "stiff_vibrations_per_cm": [2081, 2084, 2155], "bonded_neighbours_Å": {"Si48": "Si35 2.35, Si55 2.36, Si40 2.40, Ge56 2.41", "Si55": "H79 1.49, Si47 2.35, Si48 2.36, Ge54 2.46"}, "hirshfeld_charges_e": {"Si48": 0.0, "Si55": 0.07}, "gap_eV": {"r²SCAN+rVV10": 1.68, "HSE06-D3(BJ)": 2.07}, "band_edges_from_the_vacuum_eV": {"r²SCAN+rVV10": {"highest_filled": -5.06, "lowest_empty": -3.38}, "HSE06-D3(BJ)": {"highest_filled": -5.27, "lowest_empty": -3.2}}, "dipole_e_Å": 0.01}, {"state": "the arriving gas", "is": "a molecule of H₂O₂", "lengths_Å": {"O81–O82": 1.45}, "stiff_vibrations_per_cm": [1326, 1430, 3721, 3733], "bonded_neighbours_Å": {"O81": "H83 0.97, O82 1.45", "O82": "H84 0.97, O81 1.45"}, "hirshfeld_charges_e": {"O81": -0.16, "O82": -0.16}, "homo_lumo_gap_eV": {"r²SCAN+rVV10": 5.91, "HSE06-D3(BJ)": 7.35}}, {"state": "the surface after the step", "is": "a minimum", "energy_eV": -4.27, "lengths_Å": {"Si55–O81": 1.68, "Si48–O82": 1.68, "O81–O82": 2.45, "Si55–Si48": 3.8}, "stiff_vibrations_per_cm": [2043, 2058, 2074, 3685, 3834], "bonded_neighbours_Å": {"Si48": "O82 1.68, Si40 2.36, Si35 2.36, Ge56 2.39", "Si55": "H79 1.51, O81 1.68, Si47 2.38, Ge54 2.43", "O81": "H83 0.96, Si55 1.68", "O82": "H84 0.97, Si48 1.68"}, "hirshfeld_charges_e": {"Si48": 0.15, "Si55": 0.23, "O81": -0.28, "O82": -0.25}, "gap_eV": {"r²SCAN+rVV10": 1.75, "HSE06-D3(BJ)": 2.16}, "band_edges_from_the_vacuum_eV": {"r²SCAN+rVV10": {"highest_filled": -4.79, "lowest_empty": -3.04}, "HSE06-D3(BJ)": {"highest_filled": -5.01, "lowest_empty": -2.86}}, "dipole_e_Å": 0.2}]}, "structures": {"about": "Positions in Å of the reacting groups and the atoms that hold them, with the vacuum along +z. The minima and saddles are r²SCAN+rVV10's. The slab is periodic in its plane, so two bonded atoms may be printed a cell apart.", "the surface before the step": "Si35 2.77 -0.01 12.37; Si40 0.04 2.76 12.59; Si47 -1.29 -1.46 13.93; Si48 1.46 1.29 13.83; Ge54 2.27 -2.19 15.14; Si55 0.51 -0.47 15.08; Ge56 3.26 2.18 15.16; H79 0.16 -0.06 16.47", "the surface after the step": "Si35 2.71 -0.03 12.41; Si40 0.06 2.86 12.47; Si47 -1.28 -1.58 14.08; Si48 1.50 1.49 13.75; Ge54 2.40 -2.37 15.24; Si55 0.27 -1.40 15.88; Ge56 3.31 2.22 15.13; H79 -0.12 -2.58 16.73; O81 0.20 -0.18 17.03; O82 0.40 0.77 14.78; H83 0.01 -0.51 17.91; H84 0.31 1.16 15.66"}, "run_times": ["search for the step's paths with the learned potential PET-MAD and D3(BJ), 2 runs (84 atoms): 1,517 to 4,564 s each on 16 vCPUs (AMD EPYC).", "starts for a second search with the learned potential PET-MAD and D3(BJ), 2 runs (84 atoms): 200 to 259 s each on 8 vCPUs (AMD EPYC).", "searches for saddles and their ends with a learned potential, and not DFT, 2 runs (84 atoms): 148 to 356 s each on one shared H100.", "search for the lowest product with the learned potential PET-MAD and D3(BJ) (84 atoms): 329 s on 16 vCPUs (AMD EPYC).", "r²SCAN+rVV10 relaxation in VASP, with the learned potential PET-MAD choosing the steps, 8 runs (80 to 84 atoms): 263 to 844 s each on 32 vCPUs (AMD EPYC, Intel Xeon).", "r²SCAN+rVV10 single point in VASP, after a rough start in RPBE, 14 runs (80 to 84 atoms): 223 to 1,867 s each on 32 vCPUs (AMD EPYC, Intel Xeon).", "r²SCAN+rVV10 relaxation of a molecule in VASP, with the learned potential PET-MAD choosing the steps (4 atoms): 272 s on 8 vCPUs (AMD EPYC).", "r²SCAN+rVV10 single point of a molecule in VASP, after a rough start in RPBE (4 atoms): 99 s on 8 vCPUs (AMD EPYC).", "rev-vdW-DF2 single point of a molecule in VASP, after a rough start in RPBE (4 atoms): 37 s on 8 vCPUs (AMD EPYC).", "RPBE single point of a molecule in VASP, after a rough start in RPBE (4 atoms): 22 s on 8 vCPUs (AMD EPYC).", "HSE06-D3(BJ) single point of a molecule in VASP, after a rough start in RPBE (4 atoms): 30 s on 8 vCPUs (AMD EPYC).", "rev-vdW-DF2 single point in VASP, after a rough start in RPBE, 5 runs (80 to 84 atoms): 189 to 1,687 s each on 16 vCPUs (AMD EPYC, Intel Xeon).", "RPBE single point in VASP, after a rough start in RPBE, 5 runs (80 to 84 atoms): 174 to 1,260 s each on 16 vCPUs (AMD EPYC).", "HSE06-D3(BJ) single point in VASP, after a rough start in RPBE, 5 runs (80 to 84 atoms): 630 to 11,960 s each on 32 vCPUs (AMD EPYC, Intel Xeon).", "r²SCAN+rVV10 force constants by finite differences in VASP, 6 runs (80 to 84 atoms): 2,251 to 8,499 s each on 32 vCPUs (AMD EPYC, Intel Xeon).", "r²SCAN+rVV10 force constants by finite differences in VASP (4 atoms): 442 s on 8 vCPUs (AMD EPYC).", "r²SCAN+rVV10 search for saddles and their ends in VASP, with the learned potential PET-MAD choosing the steps, 2 runs (84 atoms): 7,554 to 21,960 s each on 32 vCPUs (AMD EPYC).", "search for open lines to the bond with the learned potential PET-MAD and D3(BJ) (84 atoms): 658 s on 16 vCPUs (AMD EPYC).", "search for an intact product with the learned potential PET-MAD and D3(BJ) (84 atoms): 422 s on 16 vCPUs (AMD EPYC)."]}